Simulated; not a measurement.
{"formula": "Sc2Te3", "space_group": "Fddd", "property": "point defect", "of": {"defect": "interstitial H"}, "method": {"name": "HSE06 supercell at one k-point, with the atoms relaxed from where r²SCAN+rVV10 left them after a search in PBEsol, and corrected for its size, with r²SCAN+rVV10's changes of energy in a larger supercell of 120 atoms", "program": "VASP 6.6.1, with our DFT code for the band gap and the permittivities, and pydefect 0.10.1 for the correction", "known_error": "Hydrogen's levels were 0.09 eV from measured ones on average in eight semiconductors; those tests had no larger supercell and no relaxation in the hybrid."}, "notes": ["Only its likeliest places were calculated, so a lower one may have been missed. Only the nearest neighbours are listed, so longer bonds may be left out.", "The remaining notes are on the crystal's structure and ground state.", "With spin–orbit coupling a gap in r²SCAN+rVV10 is usually too narrow, so it needn't be nearer the real one than the gap without."], "caution": "Some of these results are doubtful; see the notes after them.", "values": {"host_band_gap_eV": 0.61, "stable_charges": [1, -1], "transition_levels": [{"charges": "+1/-1", "above_valence_band_eV": 0.38, "below_conduction_band_eV": 0.23}]}, "structure": {"origin_choice": 2, "cell": {"a": 8.255, "b": 11.661, "c": 24.681}, "sites": [["Sc", "16g", 0.125, 0.125, 0.0428], ["Sc", "16g", 0.125, 0.125, 0.3746], ["Te", "16e", 0.378, 0.125, 0.125], ["Te", "32h", 0.1247, 0.3749, 0.5419]], "relaxed_in": "r²SCAN+rVV10", "starting_structure": "a measured one from the Crystallography Open Database"}, "ground_state": {"method": "r²SCAN+rVV10", "program": "our DFT code", "energy_above_hull_meV_per_atom": 0, "magnetic_order": "none"}, "notes_on_the_results": {"notes": ["Charges from +1 to −1 were calculated, in a supercell of 60 atoms whose images lie 11.7 Å apart. There, at one mean-value k-point, away from Γ, VASP relaxed 15 defect structures with PBEsol, and then, with r²SCAN+rVV10, the best at each charge that the defect held. A relaxation stops, often at its first step in the second functional, once it is predicted to gain under 4 meV more in the first or 8 meV in the second, and that gain is counted. One that runs out of steps may have up to 50 meV left. The size correction (after Kumagai and Oba) uses a static permittivity of 22 to 23 by axis, from our DFT code's perturbation theory with r²SCAN. That functional gives this crystal a direct gap of only 0.26 eV, so the permittivity is a rough one, from a coarse k-mesh that avoids the points of high symmetry.", "VASP then relaxed the perfect cell and two of the defect's structures in HSE06, on the same lattice but without dispersion forces. The perfect cell's atoms moved by up to 0.02 Å, which gained 0.02 eV, and the defect's structures were given the same moves beforehand. The valence-band top is the perfect cell's highest level, moved by r²SCAN's step from its k-point to the true top. The gap of 0.61 eV is HSE06's by our DFT code on r²SCAN's structure, plus the 0.01 eV by which relaxing widened it at the cell's k-point. Spin–orbit coupling is left out, and may narrow that gap by up to a few tenths of an eV.", "With r²SCAN+rVV10, VASP also relaxed the states that are stable or nearly so in a larger supercell, of 120 atoms whose images lie 16.0 Å apart, and corrected them likewise. That changed their energies by −0.01 eV at +1 and +0.03 eV at −1. HSE06 wasn't run in that cell, and its energies at those charges are given the same changes.", "As the Fermi level rises through the gap, the defect's charge goes from +1 to −1. (+1/−1) lies 0.38 eV above the valence-band top and 0.23 eV below the conduction-band bottom. It takes more than one electron at once (negative U), and there the charge 0 lies 0.22 eV higher by a hydrogen-like estimate.", "Counting from the valence-band top, the study from r²SCAN+rVV10's energies, in HSE06's gap of 0.60 eV on r²SCAN's structure, has (+1/−1) at 0.31 eV.", "At a charge of +1, it has 2 Te at 1.87 to 2.05 Å. At a charge of −1, it has 3 Sc at 2.03 to 2.16 Å.", "The defect's own relaxation in HSE06 gained 0.01 eV at +1 and 0.01 eV at −1.", "From H₂ gas at 1000 K and 1 bar, whatever else that would form, H⁺ costs 1.49 eV with the Fermi level at the valence-band top.", "Another form of this crystal is 1 meV per atom lower, so this one may be unstable to a distortion that this supercell can't hold.", "The remaining notes are on the crystal's structure and ground state.", "In r²SCAN+rVV10, a gap as narrow as this crystal's is often half the real one, or less."]}, "run_times": {"this_property": ["Our DFT code, r²SCAN single point (20 atoms, 25 k-points): 12 s on 4 vCPUs (AMD EPYC).", "Our DFT code, r²SCAN single point (20 atoms, 96 k-points): 12 s on 16 vCPUs (AMD EPYC).", "Our DFT code, r²SCAN single point with band energies, 2 runs (20 atoms, 48 k-points): 14 s (bands at 18 k-points) and 26 s (bands at 63 k-points) on 16 vCPUs (AMD EPYC).", "Our DFT code, HSE06 single point with band energies, 2 runs (20 atoms, 32 k-points): 2.6 min (bands at 4 k-points) and 3.7 min (bands at 1 k-point) on 32 vCPUs (AMD EPYC).", "Our DFT code, r²SCAN single point with band energies (20 atoms, 32 k-points, bands at 4 k-points): 3 s on one H100 GPU.", "Our DFT code, r²SCAN DFPT permittivity and Born charges with their ground state (20 atoms, 15 k-points): 76 s on one H100 GPU.", "Our DFT code, r²SCAN DFPT Γ-point phonons with their ground state (20 atoms, 15 k-points): 39 min on 16 vCPUs (AMD EPYC).", "pydefect, finite-size charge corrections, 18 runs: 2 to 3 s each on 4 vCPUs, summing to 38 s.", "Its runs, timed or not, include those on the perfect crystal, and the semilocal search for the defect's structures."]}}